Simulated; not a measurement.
{"material": "amorphous SiO₂/largely crystalline HfO₂ with an oxide layer of 75% Pa and 25% Nb", "family": "dipole layers between amorphous silica and largely crystalline hafnia", "design": {"dopant": "Nb", "codopant": "Pa", "share": 75}, "added_cations_1e14_per_cm2": {"Nb": 1.81, "Pa": 5.44}, "method": "Learned potentials made this structure. NEP89 quenched the two films, and PET-MAD relaxed them, and then, with every mass set to 25 u, melted the middle of the stack at 5000 K, held it at 3200 K for 4.5 ps, cooled it to 1400 K in 9 ps and then to 100 K, and relaxed it. r²SCAN at 500 eV (PAW, Γ point, dipole correction) then relaxed it for up to 12 steps, towards 0.12 eV/Å. Atoms tagged 0 stayed where the potentials put them, and those tagged 2 moved as one body. The undoped stacks' and crystalline oxides' values were calculated beforehand in the DFT code, with the same PAW files. A threshold shift is the vacuum step of a blank, which is the same stack with a layer of HfO₂, less this stack's.", "check_against_measurements": "This method missed its check: for six elements, differences between mean shifts were 0.32 V off, where 0.25 was allowed and predicting no change gives 0.44. That supports a large change's direction, and not its size. The other quantities are unchecked. No measured shift was compared for Nb. No measured shift was compared for Pa.", "limits": "There is no silicon channel, gate metal or fixed charge, and the layer was put at the interface by hand. The potentials have no explicit long-range electrostatics. PET-MAD's energies favour large dipoles more than r²SCAN's do, so it probably exaggerates differences between layers. The slab's free faces can set its gap. The melt's height is fixed by an assumed volume for each oxide, which the added thickness mostly repeats.", "note": "This is one small glass. Its step scatters from glass to glass by 0.6 to 1.2 V, depending on the layer, so only the mean of many is a prediction. A state's shares are as the DFT code divides it among the atoms, and another division would give other shares.", "zero_of_the_shifts": "The blank only adds HfO₂ to HfO₂, which should shift nothing, yet its vacuum step lies 0.26 ± 0.05 V from that of the stack with no layer, for an unknown cause. So the zero of these shifts is unsure by about that much, and those from the blank were mostly more negative than the measured ones. This layer's mean shift is negative from the blank and positive from the stack with no layer, so the calculation doesn't show which way it moves a threshold.", "threshold_shift_of_all_cells_V": {"mean": -0.155, "standard_error": 0.06, "cells": 128, "mean_from_the_stack_with_no_layer": 0.11}, "r2SCAN": {"vacuum_step_hafnia_less_silica_eV": -1.875, "slab_gap_eV": 3.05, "highest_filled_state_shares": {"Si": 0.01, "O": 0.88, "Hf": 0.01, "Pa": 0.1, "Nb": 0.0}, "lowest_empty_state_shares": {"Si": 0.0, "O": 0.12, "Hf": 0.01, "Pa": 0.87, "Nb": 0.01}, "threshold_shift_V": -0.527, "largest_force_left_eV_per_angstrom": 0.329, "dopants": {"Nb": {"effective_coordination_number": 4.68, "oxygen_bond_angstrom": 1.918, "share_of_its_oxygens_on_Si": 0.2, "share_of_its_oxygens_on_Hf": 0.5}, "Pa": {"effective_coordination_number": 5.39, "oxygen_bond_angstrom": 2.176, "share_of_its_oxygens_on_Si": 0.22, "share_of_its_oxygens_on_Hf": 0.48}}, "Si_O_Si_bridges": 43, "oxygens_on_one_Si": 10, "O_O_bonds": 0}, "structure_from_the_learned_potentials": {"cell_angstrom": [10.5, 10.5, 30.0], "elements": "Si O O O O O Si Si Si O O Si O O O O Si O Si O O Si Si O O O Si O O Si O O Si Si O Si O Si O O Si Si Si O O O O O Si O O O O O O O O O Si O O O Si O Si O Si O O O Si O Hf Hf Hf O O O O O O O O O O O O Hf Hf Hf O O Hf Hf Hf O Hf Hf O Hf Hf O O O O O Hf O O O Hf Hf O Hf O O O Hf O Hf O O O O O O O O Hf O O O O O O Hf Hf Hf O Hf O O O O Pa O O O O Pa O O Nb O O O O Nb O O O O Pa O O O O Pa Pa O Pa O", "tags": "1110001011101001010110000001010001111000110010010101001010110110100101012222112221122111111211222121212111221111211122122111122222122121222111221111111111111111111111111111", "positions_angstrom": [[9.731, 6.264, 11.036], [8.97, 5.275, 9.996], [5.086, 9.857, 10.376], [1.648, 9.165, 5.743], [3.771, 7.743, 5.365], [7.476, 1.032, 6.006], [10.431, 4.115, 12.995], [8.667, 5.42, 8.419], [3.596, 6.581, 12.534], [9.452, 2.836, 13.06], [3.331, 1.69, 13.981], [5.131, 8.196, 6.152], [0.759, 8.71, 12.149], [7.151, 5.95, 8.299], [3.136, 3.356, 7.308], [9.109, 7.731, 11.031], [9.757, 3.975, 6.397], [7.288, 5.134, 13.388], [4.71, 3.02, 7.28], [6.076, 4.011, 11.154], [2.019, 4.296, 9.446], [0.182, 9.459, 6.359], [2.316, 7.725, 6.061], [6.136, 0.165, 8.028], [9.752, 8.157, 6.022], [8.655, 4.036, 7.585], [6.038, 0.501, 6.469], [2.629, 10.135, 11.067], [9.465, 2.635, 5.592], [1.781, 5.002, 10.859], [4.958, 1.707, 6.342], [1.26, 6.576, 5.642], [10.224, 6.617, 6.207], [3.821, 9.051, 10.941], [5.789, 0.94, 13.673], [5.551, 2.634, 10.405], [2.412, 6.434, 13.596], [5.891, 5.716, 7.31], [1.317, 1.88, 8.61], [0.708, 3.971, 7.114], [6.384, 10.494, 9.632], [5.957, 4.581, 12.695], [0.189, 0.71, 8.769], [9.818, 6.382, 7.778], [5.235, 3.465, 13.652], [0.458, 9.828, 7.935], [9.933, 0.17, 5.643], [6.663, 1.464, 10.294], [9.016, 1.282, 6.36], [1.118, 3.923, 11.875], [6.062, 6.858, 6.136], [0.164, 0.258, 10.321], [9.345, 1.273, 7.98], [4.539, 5.926, 8.202], [3.482, 7.836, 9.931], [2.402, 7.455, 7.672], [8.143, 0.308, 15.325], [9.585, 5.311, 5.469], [1.084, 10.191, 11.563], [0.105, 7.796, 18.681], [4.741, 8.423, 7.723], [3.958, 8.155, 12.288], [8.143, 8.976, 11.49], [5.104, 2.772, 8.825], [4.655, 1.997, 13.157], [5.697, 9.625, 5.646], [1.774, 3.389, 8.179], [0.802, 6.274, 10.629], [5.662, 4.224, 6.711], [3.218, 5.563, 11.313], [3.788, 7.325, 8.478], [7.642, 9.574, 10.043], [4.273, 4.569, 24.195], [7.773, 9.821, 24.213], [6.023, 1.904, 23.098], [7.773, 0.789, 22.821], [2.554, 2.098, 21.016], [7.74, 1.856, 19.031], [6.025, 8.527, 24.582], [4.274, 3.316, 22.61], [7.777, 8.571, 22.628], [0.294, 5.192, 19.946], [5.082, 2.837, 18.548], [6.021, 5.716, 24.628], [6.02, 0.47, 24.634], [6.041, 1.967, 21.012], [2.27, 2.066, 16.923], [5.988, 7.54, 17.509], [4.226, 9.2, 20.463], [2.233, 0.677, 18.447], [8.997, 7.726, 14.075], [4.273, 0.788, 22.813], [9.539, 0.912, 19.344], [1.064, 3.474, 20.528], [4.273, 9.823, 24.21], [0.773, 0.79, 22.814], [0.773, 4.57, 24.2], [7.505, 3.314, 20.508], [4.276, 8.568, 22.627], [6.0, 0.832, 18.489], [7.772, 4.569, 24.199], [6.937, 8.248, 12.286], [2.523, 0.473, 24.631], [5.833, 7.384, 21.041], [6.183, 9.861, 20.156], [5.736, 4.526, 20.652], [2.525, 7.159, 23.107], [9.52, 3.277, 24.574], [9.479, 2.425, 20.928], [9.758, 5.561, 12.521], [4.327, 2.942, 20.418], [0.783, 8.365, 20.513], [9.526, 8.529, 24.584], [4.468, 6.086, 20.129], [8.217, 4.588, 19.163], [2.394, 8.997, 14.42], [7.774, 6.044, 22.815], [9.522, 1.907, 23.102], [4.144, 0.606, 19.367], [9.525, 7.16, 23.108], [2.525, 5.718, 24.628], [5.953, 9.67, 17.235], [5.595, 6.418, 15.847], [5.152, 5.719, 18.281], [0.443, 1.955, 15.204], [2.524, 3.277, 24.566], [0.769, 3.317, 22.616], [9.524, 0.472, 24.635], [2.523, 1.906, 23.097], [7.773, 3.317, 22.613], [0.89, 0.693, 12.83], [9.523, 5.717, 24.628], [0.775, 6.042, 22.814], [7.566, 7.316, 18.926], [0.774, 8.568, 22.626], [7.843, 8.665, 20.399], [0.773, 9.824, 24.209], [6.024, 7.16, 23.107], [6.022, 3.275, 24.567], [9.588, 0.951, 13.738], [2.662, 7.368, 20.946], [5.651, 1.526, 16.475], [4.275, 6.042, 22.81], [2.523, 8.53, 24.58], [0.674, 7.686, 14.024], [10.478, 9.847, 14.971], [4.468, 2.091, 11.529], [8.306, 9.889, 18.488], [2.138, 9.779, 20.046], [9.47, 9.024, 16.815], [9.681, 9.879, 20.615], [7.042, 4.152, 16.59], [1.317, 3.605, 16.041], [7.84, 7.672, 16.457], [5.802, 8.909, 14.784], [4.424, 7.978, 18.96], [9.443, 7.332, 20.986], [6.293, 0.129, 15.345], [3.008, 4.52, 20.181], [3.097, 4.374, 16.128], [0.244, 7.432, 16.108], [0.603, 4.466, 14.442], [2.079, 0.349, 15.163], [0.261, 4.418, 17.267], [2.786, 10.025, 16.973], [0.252, 0.008, 17.847], [8.764, 10.182, 12.412], [5.196, 4.157, 16.6], [6.945, 7.179, 14.153], [0.756, 2.087, 19.135], [9.497, 5.959, 18.546], [5.057, 5.952, 12.929]]}, "structure_after_r2SCAN": {"cell_angstrom": [10.5, 10.5, 30.0], "elements": "Si O O O O O Si Si Si O O Si O O O O Si O Si O O Si Si O O O Si O O Si O O Si Si O Si O Si O O Si Si Si O O O O O Si O O O O O O O O O Si O O O Si O Si O Si O O O Si O Hf Hf Hf O O O O O O O O O O O O Hf Hf Hf O O Hf Hf Hf O Hf Hf O Hf Hf O O O O O Hf O O O Hf Hf O Hf O O O Hf O Hf O O O O O O O O Hf O O O O O O Hf Hf Hf O Hf O O O O Pa O O O O Pa O O Nb O O O O Nb O O O O Pa O O O O Pa Pa O Pa O", "tags": "1110001011101001010110000001010001111000110010010101001010110110100101012222112221122111111211222121212111221111211122122111122222122121222111221111111111111111111111111111", "positions_angstrom": [[9.791, 6.384, 10.934], [9.009, 5.319, 9.99], [5.058, 9.886, 10.359], [1.648, 9.165, 5.743], [3.771, 7.743, 5.365], [7.476, 1.032, 6.006], [10.335, 4.267, 12.897], [8.667, 5.42, 8.419], [3.706, 6.587, 12.52], [9.37, 2.974, 12.893], [3.161, 1.914, 13.926], [5.131, 8.196, 6.152], [0.743, 8.769, 12.168], [7.151, 5.95, 8.299], [3.136, 3.356, 7.308], [9.219, 7.863, 10.857], [9.757, 3.975, 6.397], [7.345, 4.995, 13.403], [4.71, 3.02, 7.28], [6.125, 3.982, 11.115], [2.037, 4.306, 9.441], [0.182, 9.459, 6.359], [2.316, 7.725, 6.061], [6.136, 0.165, 8.028], [9.752, 8.157, 6.022], [8.655, 4.036, 7.585], [6.038, 0.501, 6.469], [2.635, 10.144, 11.091], [9.465, 2.635, 5.592], [1.808, 5.061, 10.824], [4.958, 1.707, 6.342], [1.26, 6.576, 5.642], [10.224, 6.617, 6.207], [3.821, 9.058, 10.929], [5.468, 0.79, 13.509], [5.538, 2.63, 10.38], [2.564, 6.52, 13.635], [5.891, 5.716, 7.31], [1.317, 1.88, 8.61], [0.708, 3.971, 7.114], [6.359, 10.501, 9.622], [6.017, 4.528, 12.645], [0.189, 0.71, 8.769], [9.818, 6.382, 7.778], [5.254, 3.416, 13.583], [0.458, 9.828, 7.935], [9.933, 0.17, 5.643], [6.642, 1.453, 10.32], [9.016, 1.282, 6.36], [1.076, 4.05, 11.854], [6.062, 6.858, 6.136], [0.154, 0.254, 10.311], [9.345, 1.273, 7.98], [4.539, 5.926, 8.202], [3.458, 7.848, 9.925], [2.402, 7.455, 7.672], [7.996, 0.544, 15.143], [9.585, 5.311, 5.469], [1.084, 10.238, 11.554], [-0.686, 7.815, 18.358], [4.741, 8.423, 7.723], [4.068, 8.156, 12.256], [8.16, 8.973, 11.424], [5.104, 2.772, 8.825], [4.49, 2.037, 13.065], [5.697, 9.625, 5.646], [1.774, 3.389, 8.179], [0.867, 6.354, 10.565], [5.662, 4.224, 6.711], [3.251, 5.575, 11.324], [3.788, 7.325, 8.478], [7.588, 9.549, 10.008], [3.554, 4.565, 23.864], [7.054, 9.818, 23.883], [5.303, 1.901, 22.768], [7.054, 0.786, 22.49], [1.832, 2.07, 20.618], [7.118, 1.908, 18.721], [5.305, 8.523, 24.252], [3.555, 3.312, 22.28], [7.057, 8.567, 22.297], [-0.427, 5.254, 19.601], [4.588, 2.883, 18.257], [5.301, 5.713, 24.297], [5.3, 0.467, 24.304], [5.344, 1.958, 20.7], [1.908, 2.188, 16.912], [5.437, 7.631, 17.265], [3.645, 9.159, 20.157], [1.599, 0.796, 18.442], [9.055, 7.885, 14.298], [3.554, 0.785, 22.482], [8.892, 0.945, 19.04], [0.38, 3.581, 20.206], [3.553, 9.82, 23.88], [0.053, 0.786, 22.483], [0.053, 4.567, 23.87], [6.817, 3.306, 20.225], [3.556, 8.565, 22.296], [5.409, 0.862, 18.252], [7.052, 4.565, 23.868], [7.113, 8.065, 12.274], [1.803, 0.469, 24.3], [4.989, 7.397, 20.725], [5.592, 9.862, 19.843], [4.97, 4.531, 20.365], [1.805, 7.155, 22.777], [8.8, 3.273, 24.243], [8.758, 2.396, 20.638], [9.72, 5.757, 12.452], [3.649, 2.932, 20.085], [0.137, 8.315, 20.18], [8.806, 8.526, 24.253], [3.763, 6.07, 19.773], [7.458, 4.837, 19.234], [2.402, 9.246, 14.325], [7.054, 6.041, 22.484], [8.803, 1.904, 22.772], [3.564, 0.684, 19.173], [8.805, 7.156, 22.778], [1.805, 5.714, 24.298], [5.378, 9.737, 16.924], [5.411, 6.433, 15.621], [4.595, 5.774, 17.959], [0.255, 2.127, 15.051], [1.805, 3.274, 24.235], [0.049, 3.313, 22.286], [8.805, 0.469, 24.304], [1.804, 1.902, 22.766], [7.053, 3.314, 22.283], [0.841, 0.803, 12.756], [8.803, 5.714, 24.298], [0.055, 6.038, 22.484], [6.826, 7.39, 18.698], [0.054, 8.564, 22.296], [7.308, 8.752, 20.055], [0.054, 9.82, 23.879], [5.304, 7.156, 22.776], [5.302, 3.271, 24.237], [9.499, 1.079, 13.583], [1.943, 7.291, 20.598], [5.464, 1.617, 16.229], [3.555, 6.038, 22.479], [1.804, 8.526, 24.25], [0.846, 7.805, 14.033], [10.419, 10.024, 14.831], [4.367, 2.165, 11.444], [7.77, 9.916, 18.112], [1.548, 9.743, 19.846], [9.25, 9.048, 16.495], [9.07, 9.929, 20.325], [6.841, 4.398, 16.668], [1.043, 3.738, 15.96], [7.854, 7.27, 16.462], [6.235, 8.83, 14.798], [3.793, 8.01, 18.576], [8.779, 7.38, 20.688], [6.172, 0.2, 15.175], [2.294, 4.497, 19.795], [2.828, 4.446, 16.005], [0.436, 7.784, 16.049], [0.447, 4.659, 14.353], [1.925, 0.568, 15.143], [-0.162, 4.57, 17.038], [2.282, 10.172, 16.949], [-0.248, 0.029, 17.707], [8.695, 10.219, 12.337], [4.96, 4.234, 16.416], [7.124, 7.036, 14.143], [0.024, 2.219, 18.808], [8.731, 5.895, 18.131], [5.176, 5.933, 12.85]]}, "run_times": ["melt and quench of 2 cells with the learned potential PET-MAD, 64 runs (172 atoms): 2,257 to 5,533 s each on 4 vCPUs (AMD EPYC, Intel Xeon).", "r²SCAN relaxation, 128 runs (172 atoms): 308 to 2,374 s each on 16 vCPUs (AMD EPYC, Intel Xeon).", "HSE06 single point, 4 runs (172 atoms): 555 to 691 s each on 16 vCPUs (AMD EPYC)."]}